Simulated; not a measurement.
{"formula": "YCrTiO5", "space_group": "Pbam", "property": "electric field gradients and quadrupole couplings", "method": {"name": "r²SCAN+U (U = 1 eV on Cr and 1.4 eV on Ti)", "program": "dft", "known_error": "In our tests on 74 crystals, none a known magnet or with a U, 83 quadrupole couplings lay typically 10% from the measured ones, but small ones can be far off, and in four salts with nearly degenerate d orbitals Fe's Mössbauer splittings were mostly 1.6 to 3 times too large."}, "notes": ["The gradients are for atoms at rest. Vzz is the tensor's principal value of largest size. A coupling is the size of eQVzz/h, for the isotope's tabulated quadrupole moment Q (Stone, IAEA, INDC(NDS)-0833, 2021). A site's number counts its element's sites in the structure's order.", "The gradients are those of the magnetic state, whose order, uneven filling of the orbitals or slight distortion can give a site a gradient or an asymmetry that the structure's symmetry forbids. Where it makes a site's atoms differ, the largest is given. An NQR line leaves out the hyperfine field of that order, which would split it.", "The remaining notes are on the crystal's structure and ground state.", "In our tests on oxides, the gap in r²SCAN with a U missed measured ones by 0.5 eV on average, and was about as often too wide as too narrow.", "r²SCAN+U can choose the wrong magnetic order, or give one to a crystal that really has none."], "caution": "Some of these results are doubtful; see the notes after them.", "values": {"sites": {"Y": {"Vzz_1e21_V_per_m2": 6.15, "asymmetry": 0.91}, "Cr": {"Vzz_1e21_V_per_m2": 0.39, "asymmetry": 0.12, "isotope": "53Cr", "quadrupole_coupling_size_MHz": 1.43, "highest_NQR_line_MHz": 0.715}, "Ti": {"Vzz_1e21_V_per_m2": 5.4, "asymmetry": 0.37, "Vzz_axis": "towards a neighbouring O", "isotope": "49Ti", "quadrupole_coupling_size_MHz": 32.2, "highest_NQR_line_MHz": 6.81}, "O1": {"Vzz_1e21_V_per_m2": -2.26, "asymmetry": 0.03, "isotope": "17O", "quadrupole_coupling_size_MHz": 1.4, "highest_NQR_line_MHz": 0.419}, "O2": {"Vzz_1e21_V_per_m2": -2.12, "asymmetry": 0.91, "isotope": "17O", "quadrupole_coupling_size_MHz": 1.31, "highest_NQR_line_MHz": 0.352}, "O3": {"Vzz_1e21_V_per_m2": -2.83, "asymmetry": 0.58, "isotope": "17O", "quadrupole_coupling_size_MHz": 1.75, "highest_NQR_line_MHz": 0.497}, "O4": {"Vzz_1e21_V_per_m2": -2.09, "asymmetry": 0.79, "isotope": "17O", "quadrupole_coupling_size_MHz": 1.29, "highest_NQR_line_MHz": 0.354}}}, "structure": {"cell": {"a": 7.393, "b": 8.529, "c": 5.763}, "sites": [["Y", "4g", 0.1398, 0.3298, 0], ["Cr", "4e", 0, 0, 0.2448], ["Ti", "4h", 0.1184, 0.647, 0.5], ["O", "4f", 0, 0.5, 0.2787], ["O", "4g", 0.1674, 0.0603, 0], ["O", "4h", 0.1563, 0.078, 0.5], ["O", "8i", 0.1105, 0.7894, 0.2468]], "relaxed_in": "r²SCAN+U (U = 1 eV on Cr and 1.4 eV on Ti)", "starting_structure": "a guess, made by putting other elements into another crystal's structure, and relaxing or resizing it with learned potentials"}, "ground_state": {"method": "r²SCAN+U", "program": "dft", "energy_above_hull_meV_per_atom": 0, "magnetic_order": "antiferromagnetic"}, "notes_on_the_results": {"notes": ["Where the asymmetry is near 1, Vzz's sign and axis say little."]}, "run_times": {"this_property": ["r²SCAN+U single point with electric field gradients (32 atoms, 120 k-points, spin-polarised): 75 s on 16 vCPUs (AMD EPYC)."]}}